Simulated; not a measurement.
{"formula": "Ba3CdTc2O9", "space_group": "P-3m1", "property": "magnetic ground state among collinear orders", "method": {"name": "r²SCAN", "program": "dft", "known_error": "On insulators without a U in our tests, it told rightly whether a magnet has a net moment or is an antiferromagnet in 124 of 135, missed measured ordered moments by 0.4 μB on average, and gave an order to 9 of 22 that really have none. Its competing phases and elements may have used any of our builds. Put on one zero, their energies agreed within 0.13 meV per atom in nine of ten, but about one magnetic run in fifty ended in another state."}, "notes": ["The moments are spins alone, and a site's is that within a sphere whose radius is about 0.4 of its atom's shortest bond. That holds only a third to three quarters of a 4d or 5d ion's spin.", "A label such as O1 counts that element's sites, in the structure's order."], "caution": "Some of these results are doubtful; see the notes after them.", "values": {"magnetic_order": "antiferromagnetic", "kind_of_order_is_decided_in_this_method": false, "net_moment_μB_per_formula_unit": 0.0, "site_moments_μB": {"Tc": [0.92, -0.92], "O1": [0.1, -0.1, 0.0], "O2": [0.1, -0.1, 0.03, -0.03]}, "list_of_orders": [{"order": "spins opposed in 2/3 of the Tc–Tc pairs at 4.08 Å and 2/3 at 5.88 Å", "energy_meV_per_magnetic_atom": -26}, {"order": "the ground state's order (spins opposed in 2/3 of the Tc–Tc pairs at 4.08 Å and 1/3 at 5.88 Å)", "energy_meV_per_magnetic_atom": -25}, {"order": "spins opposed in 1/3 of the Tc–Tc pairs at 4.08 Å and 1/3 at 5.88 Å", "energy_meV_per_magnetic_atom": -17.9}, {"order": "spins opposed in 1/3 of the Tc–Tc pairs at 4.08 Å and 2/3 at 5.88 Å", "energy_meV_per_magnetic_atom": -17.1}, {"order": "parallel spins", "energy_meV_per_magnetic_atom": 0}, {"order": "spins opposed in all of the Tc–Tc pairs at 4.08 Å and none at 5.88 Å", "energy_meV_per_magnetic_atom": 4.7}]}, "structure": {"cell": {"a": 5.804, "c": 7.158}, "sites": [["Ba", "1a", 0, 0, 0], ["Ba", "2d", "1/3", "2/3", 0.3376], ["Cd", "1b", 0, 0, 0.5], ["Tc", "2d", "1/3", "2/3", 0.8403], ["O", "3e", 0.5, 0, 0], ["O", "6i", 0.1782, 0.8218, 0.6875]], "relaxed_in": "r²SCAN", "starting_structure": "a calculated one from the Alexandria database"}, "ground_state": {"method": "r²SCAN", "program": "dft", "energy_above_hull_meV_per_atom": 0}, "notes_on_the_results": {"notes": ["By their coarse meshes of k-points, the list's energies can be several meV off.", "Spins are opposed in 2/3 of the Tc–Tc pairs at 4.06 Å and in 2/3 at 5.80 Å. The spins form (101) layers 1.4 to 2.7 Å apart, two up and two down. The pairs that O bridges at over 140° are Tc–O–Tc at 4.06 Å (180°), 2/3 opposed.", "This is the lowest state found from 14 collinear starts. The list's distances and energies, per Tc, are from rougher runs with fewer k-points, on the structure relaxed from parallel spins. With the two compared states relaxed and with the full k-points, this state lies 65 meV per Tc below parallel spins. The order that is lowest in the list ends 1.8 meV per Tc above this one. The list leaves out further states, from +9.6 up.", "This order drops a symmetry axis through the Tc ions, whose partly filled d level can then take a filling of its orbitals that parallel spins may have missed. So its difference from parallel spins may not be a coupling of the spins, and the order is in doubt.", "In its magnetic order, a distortion strains the crystal by up to 1.5% and shifts atoms by up to 0.02 Å, which is averaged out in the structure that is given. Before that averaging, Tc has 6 O at 1.87 to 2.05 Å.", "Without a U, the gap in r²SCAN of a compound with moments on an open d shell can be several times too narrow."]}}